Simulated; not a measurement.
{"formula": "CaMg5In2", "space_group": "Immm", "property": "orbital make-up of the electronic states", "method": {"name": "r²SCAN, with Löwdin's projections of the states", "program": "our DFT code", "known_error": "In our tests on 61 crystals, our DFT code and VASP agreed within 0.05 eV on a centre and 1 point on a share nine times in ten, but another choice of orbitals often changes a share by 10 to 60% of itself, and typically moves a centre by 0.1 eV, or by 0.3 for an early metal's d and 0.7 for a metal's p."}, "notes": ["Our DFT code projects the states on free atoms' orbitals, made orthogonal by Löwdin's method, and our own script averages over energy, so counts and shares are approximate.", "A shell's centre is the mean energy of the middle 80% of its filled states, over all its element's atoms, and its marks are the means around their 10% and 90% points. Its count includes its share of the bonds, so a formally empty shell has one too.", "Energies are from the Fermi level, and states are counted down to −17 eV. A shell may have gaps between its marks, so its centre is a mean and needn't be a level. Weight in a distant band can pull a mark far out, and the centre too.", "Densities of states are of both spins, and are converged to about 5%, except beside narrow peaks and in dips. Those at the Fermi level are averaged over about 0.1 eV, so beside a steep edge they take in its tail.", "The empty d shell of Ca is projected on for the shares, and not for the counts.", "The d shell of Ca is wide enough to take in part of the neighbours' states, so its weight at the Fermi level can be too high.", "These states are calculated without spin–orbit coupling, which would split In 5p."], "caution": "Some of these results are doubtful; see the notes after them.", "structure": {"cell": {"a": 3.641, "b": 9.21, "c": 11.704}, "sites": [["Ca", "2a", 0, 0, 0], ["Mg", "2d", 0.5, 0, 0.5], ["Mg", "8l", 0, 0.2079, 0.3629], ["In", "4j", 0.5, 0, 0.236]], "relaxed_in": "r²SCAN", "starting_structure": "a calculated one from the Alexandria database"}, "values": {"filled_shells": {"In 5s": {"electrons_per_atom": 1.6, "centre_eV": -5.73, "lower_mark_eV": -7.7, "upper_mark_eV": -2.2}, "In 5p": {"electrons_per_atom": 3.6, "centre_eV": -2.27, "lower_mark_eV": -5.0, "upper_mark_eV": -0.6}}, "states_at_the_fermi_level_per_eV_per_atom": 0.36, "mean_states_per_eV_per_atom_in_ranges_from_the_fermi_level": {"−1.5 to 0 eV": 0.39, "−0.3 to 0 eV": 0.31, "0 to 0.3 eV": 0.37, "0 to 1.5 eV": 0.42}, "shares_at_the_fermi_level_percent": {"In 5p": 30, "Ca 3d": 15, "In 5s": 4, "the rest": 52}, "states_at_the_fermi_level_per_eV_per_atom_of_its_element": {"Ca 3d": 0.43, "In 5s": 0.057, "In 5p": 0.43}}, "ground_state": {"method": "r²SCAN", "program": "our DFT code", "energy_above_hull_meV_per_atom": 29, "magnetic_order": "none"}, "notes_on_the_results": {"notes": ["Within 1.5 eV of the Fermi level the density of states, per eV and atom and averaged over about 0.1 eV, is highest (0.54) at the upper end of that range. Within 1.5 eV of the Fermi level it is lowest (0.30) at −0.15 eV.", "The rest of the states lies in shells that aren't named, such as most elements' outer s, or in no orbital, as between the atoms. At the Fermi level it is so large that the named shells are a poor description. Most metals' empty p shells aren't projected on, so their neighbours' counts and shares take in part of that weight.", "The remaining notes are on the crystal's structure and ground state.", "The crystal's relaxation moved far from the starting structure."]}, "run_times": {"this_property": ["Our DFT code, r²SCAN single point with density of states, 2 runs (8 atoms, 11×11×11 k-mesh, 19×19×19 k-mesh for the density of states): 49 to 59 s each on 16 vCPUs (AMD EPYC).", "Of these, the runs added for the analysis of the shells (methods run: r²SCAN) used 16 vCPU-minutes.", "Of these, the runs added for the analysis of the Fermi level (methods run: r²SCAN) used 13 vCPU-minutes.", "A calculation may also rest on runs that weren't added for it."]}}